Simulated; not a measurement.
{"formula": "Zr2NbCu", "space_group": "P4/mmm", "property": "orbital make-up of the electronic states", "method": {"name": "r²SCAN, with Löwdin's projections of the states", "program": "our DFT code", "known_error": "In our tests on 61 crystals, our DFT code and VASP agreed within 0.05 eV on a centre and 1 point on a share nine times in ten, but another choice of orbitals often changes a share by 10 to 60% of itself, and typically moves a centre by 0.1 eV, or by 0.3 for an early metal's d and 0.7 for a metal's p."}, "notes": ["Our DFT code projects the states on free atoms' orbitals, made orthogonal by Löwdin's method, and our own script averages over energy, so counts and shares are approximate.", "A shell's centre is the mean energy of the middle 80% of its filled states, over all its element's atoms, and its marks are the means around their 10% and 90% points. Its count includes its share of the bonds, so a formally empty shell has one too.", "Energies are from the Fermi level, and states are counted down to −12 eV, or −17 for Zr 4d and Nb 4d. A shell may have gaps between its marks, so its centre is a mean and needn't be a level. Weight in a distant band can pull a mark far out, and the centre too.", "Densities of states are of both spins, and are converged to about 5%, except beside narrow peaks and in dips. Those at the Fermi level are averaged over about 0.1 eV, so beside a steep edge they take in its tail.", "The rest of the states lies in shells that aren't named, such as most elements' outer s, or in no orbital, as between the atoms. Most metals' empty p shells aren't projected on, so their neighbours' counts and shares take in part of that weight."], "values": {"filled_shells": {"Zr 4d": {"electrons_per_atom": 3.1, "centre_eV": -1.59, "lower_mark_eV": -3.7, "upper_mark_eV": -0.2}, "Nb 4d": {"electrons_per_atom": 4.4, "centre_eV": -1.31, "lower_mark_eV": -3.0, "upper_mark_eV": -0.3}, "Cu 3d": {"electrons_per_atom": 9.7, "centre_eV": -3.3, "lower_mark_eV": -3.7, "upper_mark_eV": -2.4}}, "states_at_the_fermi_level_per_eV_per_atom": 1.02, "mean_states_per_eV_per_atom_in_ranges_from_the_fermi_level": {"−1.5 to 0 eV": 1.17, "−0.3 to 0 eV": 1.32, "0 to 0.3 eV": 0.94, "0 to 1.5 eV": 0.74}, "shares_at_the_fermi_level_percent": {"Zr 4d": 53, "Nb 4d": 28, "Cu 3d": 4, "the rest": 15}, "states_at_the_fermi_level_per_eV_per_atom_of_its_element": {"Zr 4d": 1.09, "Nb 4d": 1.15, "Cu 3d": 0.17}}, "structure": {"cell": {"a": 3.399, "c": 6.493}, "sites": [["Zr", "2g", 0, 0, 0.2554], ["Nb", "1c", 0.5, 0.5, 0], ["Cu", "1d", 0.5, 0.5, 0.5]], "relaxed_in": "r²SCAN", "starting_structure": "a calculated one from the Alexandria database"}, "ground_state": {"method": "r²SCAN", "program": "our DFT code", "energy_above_hull_meV_per_atom": 90, "magnetic_order": "none"}, "notes_on_the_results": {"notes": ["Within 1.5 eV of the Fermi level the density of states, per eV and atom and averaged over about 0.1 eV, is highest (1.47) at −0.25 eV. It stays above half of that from −2.43 to +0.93 eV, which reaches beyond those 1.5 eV. Within 1.5 eV of the Fermi level it is lowest (0.28) at +1.20 eV."]}, "run_times": {"this_property": ["Our DFT code, r²SCAN single point with density of states (4 atoms, 726 k-points, 3,610-point k-mesh for the density of states): 35 s on 4 vCPUs (Intel Xeon)."]}}